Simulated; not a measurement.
{"step": "TaF5* + Al* → TaF4* + AlF*", "covered_by": "Al*, 24 in the cell, or 17.2 a nm²", "face": "Al₃Ta(110)", "about": "Part of a network of reactions for the thermal atomic layer deposition of Al3Ta on itself. The slab was cut from the crystal at rev-vdW-DF2's lattice (a = 3.846, c = 8.550 Å), and is 8.1 Å thick, with its lowest 57% of atoms held and Al outermost. In rev-vdW-DF2 it had the lowest surface energy of 23 endings of 9 low-index faces that aren't polar, each in its smallest cell, at chemical potentials midway between those of the film's equilibria with its two neighbouring solids. In rev-vdW-DF2's tests of this slab with Cl, CO and an adatom, a finer k-mesh than the energies' moved an energy of adsorption by up to 0.01 eV (0.7%), a wider cell (where the site was the same) by 0.01 eV (0.6%), and more held layers by 0.04 eV (2.3%), where the percentages are of those energies' mean size.", "method": "Plane-wave PAW DFT in our DFT code. rev-vdW-DF2 made the structures and vibrations, from starts that learned potentials proposed, and r²SCAN+rVV10, optB88-vdW and RPBE are single points on those structures. optB88-vdW is close kin to rev-vdW-DF2, so their agreement shows little. RPBE has no dispersion, so it binds large fragments too weakly, to the slab and to each other. A star marks what is adsorbed. Energies are electronic, with no zero-point energy unless they say so. PET-MAD ran with D3 dispersion. The slab is Al66Ta18, with its lowest 48 atoms held, in a cell of 1.40 nm² by 27.5 Å, with a dipole correction. Its k-mesh is 2×2 shifted for structures and 3×3 for energies, which are extrapolated from a Gaussian smearing of 0.2 eV. Each energy had a search for lower electronic states. rev-vdW-DF2's also tested for a magnet, and the other methods have spin only where it found one. In a bond or a structure the slab's atoms are marked (s) and the layer's (l), and z is from the slab's highest atom under the layer alone. Atoms count as bonded within 1.22 times the sum of their covalent radii plus 0.1 Å, and hollows of different stacking aren't told apart. Wavenumbers are with the slab held still, so by the reduced mass the stretch of a bond to one of its atoms is too low, by up to about half where that atom is much the lighter. The layer is held still too, so the stretch of a heavy atom's bond to one of its light atoms can be several times too low. The layer serves as the surface. Its atoms stay near their places in the lowest arrangement found in which all touch the slab, and none of the slab's moves by over about 1.8 Å. Each energy is taken against that layer alone. Whatever the equation names is added to the whole layer. Whether such a layer would form, or last at a process's temperature, isn't tested here. Each reactant and product is at its lowest found, in a cell of its own with the whole layer.", "the_layer_alone_in_rev-vdW-DF2": {"copies_by_their_bonds": {"Al to 1 Al": 12, "Al to 5 Al": 6, "Al to 4 Al and 1 Ta": 6}, "contacts_of_bonding_length_between_copies": {"Al–Al": 72}}, "search": "The learned potential PET-MAD began 18 scans and 40 guesses with the bonds half made, and refined the lowest. DFT tried 2 of its lowest paths, and a lower one may exist. Moves between sites are taken to be faster than the step.", "known_errors": ["Against 15 barriers of small molecules on Ru, Rh, Ir and NiAl, derived from measurements (three are those of functionals that match molecular beams, one of them RPBE), the mean absolute error was 0.41 eV (46% of the mean size) in rev-vdW-DF2, 0.50 (55%) in r²SCAN+rVV10, 0.35 (39%) in optB88-vdW and 0.16 (18%) in RPBE. On average rev-vdW-DF2 put the 7 from the gas 0.56 eV (77%) too low, the 5 splittings on the surface 0.29 eV (31%) too low and the 3 recombinations 0.28 eV (22%) too high. In rev-vdW-DF2, 29 differences between them of over 0.2 eV (0.87 on average) were 58% off, and 86% had the right sign. So rev-vdW-DF2 missed our pass mark (0.2 eV and 25%, with differences under 50% off and 85% right in sign). RPBE met it. Trends between faces are barely tested. No measured case had a halogen, a precursor or a large ligand, or was on Mo or a silicide.", "In all 26 whole reactions that were checked against tabulated enthalpies (of metal halides, carbonyls and RuO₄), all four methods put the way from the gaseous precursor to the film too far uphill, by a mean 1.6 to 1.9 eV a molecule (47% to 57% of the mean size). Their spread doesn't show this error, and how it's shared among the steps is unknown.", "That check is of clean faces. Among spectators only two values were checked, water's binding among O on Ru and CO's barrier to burning among O on Rh (with 0.44 of a layer, against the measured 0.5), and the mean absolute error was 0.18 eV (20% of the mean size) in rev-vdW-DF2, 0.33 (37%) in r²SCAN+rVV10, 0.18 (21%) in optB88-vdW and 0.27 (30%) in RPBE. These are too few for a pass.", "A lower arrangement may exist. A fragment that is no step's reactant has seldom had such a start.", "Of 161 random states and tops on covered faces, a search twice as long from another seed found one lower by over 0.1 eV for 29 (18%), by 1.12 eV at most, and only a higher one for 25. It found one for 1 of the 2 that had none.", "In 14 random cases with no spin in the narrower cells, VASP's r²SCAN+rVV10 gave the saddles' heights over their two ends within 0.008 eV of this program's on average (1.0% of their mean size), and 0.04 eV at worst."], "outcome": "The top is a saddle that was converged on DFT's forces, with a negative curvature along its mode. DFT relaxations from its two sides gave the structures before and after it. Those could stop at 0.05 eV/Å, so either may be a shelf and no true minimum. It's the highest point of a path of several stages, not all of which DFT followed.", "top_above_the_reactants_eV": {"covered": {"rev-vdW-DF2": 0.34, "r²SCAN+rVV10": 0.41, "optB88-vdW": 0.3, "RPBE": 0.47, "range": "0.17 eV, 45% of their mean size (0.11 eV without RPBE)"}, "clean": {"rev-vdW-DF2": 0.65, "r²SCAN+rVV10": 0.82, "optB88-vdW": 0.65, "RPBE": 0.54}}, "rates": {"about": "By transition-state theory, at kT/h over the highest in free energy of the top and the two sides, with no tunnelling, diffusion or count of equivalent paths. Where two fragments meet, a constant is per site, and is to be multiplied by both coverages. The adsorbate's atoms vibrate harmonically on a rigid slab, with imaginary modes and those under 50 cm⁻¹ raised to that, which understates the entropy of what is loosely bound. They leave out the layer's own vibrations and the entropy of its arrangements. The products apart have no energy here, so no rise to them is counted.", "°C": [200, 300, 400], "forward": {"rev-vdW-DF2_zero_point_change_to_the_top_eV": 0.0, "rev-vdW-DF2_prefactor_over_the_top_at_300_°C_per_s": "9.1e+11", "log10_rate_constant_per_s": {"rev-vdW-DF2": [8.3, 8.9, 9.4], "r²SCAN+rVV10": [7.5, 8.3, 8.8], "optB88-vdW": [8.8, 9.3, 9.7], "RPBE": [6.9, 7.8, 8.4], "range": [1.9, 1.5, 1.3], "range_without_RPBE": [1.3, 1.0, 0.9]}}}, "in_rev-vdW-DF2": {"apart": {"TaF5*": "Ta to 5 Al; F to 1 Al (×3)", "Al*": "Al to 5 Al"}, "along_the_path": {"before": {"eV_against_the_top_on_the_structures_mesh": -0.4, "parting_Ta1–F5_Å": 1.87, "forming_F5–Al7_Å": 3.91, "bonded": "Ta to 3 Al; F to 1 Al (×3); Al to 5 Al"}, "top": {"eV_against_the_top_on_the_structures_mesh": 0.0, "parting_Ta1–F5_Å": 1.97, "forming_F5–Al7_Å": 2.38, "bonded": "Ta to 5 Al; F to 1 Al (×3); Al to 5 Al"}, "after": {"eV_against_the_top_on_the_structures_mesh": -0.29, "parting_Ta1–F5_Å": 2.22, "forming_F5–Al7_Å": 1.79, "bonded": "Ta to 5 Al; F to 1 Al (×3); Al to 6 Al"}}, "at_the_top": {"bonds_to_the_slab_Å": {"Ta1–Al(l)": [2.95, 3.01, 3.07, 3.25, 3.27], "F3–Al(l)": [1.8], "F4–Al(l)": [1.78], "F6–Al(l)": [1.86], "Al7–Al(l)": [2.67, 2.67, 2.72, 2.8, 2.88]}, "own_bonds_Å": {"Ta1–F2": 1.9, "Ta1–F3": 2.2, "Ta1–F4": 2.34, "Ta1–F5": 1.97, "Ta1–F6": 2.13, "Ta1–Al7": 2.79, "F5–Al7": 2.38}, "bader_charge_e": -1.89, "bader_charges_e": {"Ta1": 1.67, "F2": -0.65, "F3": -0.87, "F4": -0.88, "F5": -0.71, "F6": -0.84, "Al7": 0.4}, "work_function_eV": {"the_layer_alone": 4.35, "with_it": 4.82}, "wavenumbers_cm-1": "160i 55 63 74 82 138 155 158 212 228 231 241 292 306 316 345 365 421 457 510 597", "structure_Å": "Ta1 0.00 0.00 4.81; F2 0.19 1.62 5.78; F3 -1.86 1.14 4.53; F4 0.57 -2.27 4.67; F5 1.53 -0.43 5.97; F6 -1.67 -1.32 4.79; Al7 2.63 -0.02 3.90; Al(l) -1.80 1.98 2.94; Al(l) 1.03 -2.22 2.95; Al(l) 0.97 1.97 2.84; Al(l) -1.92 -1.96 3.07; Al(l) -0.37 -0.20 1.83; Al(l) 3.72 -2.17 2.75; Al(l) 3.75 2.19 2.90; Al(l) 2.29 0.11 1.20"}}, "notes": ["The equation's Al* is a further atom on the whole layer, which is often bound more weakly than the layer's own, and its coverage isn't the layer's. Handing the same piece to the layer's own atoms is another step, the plain splitting."], "doubts": ["Some of these results are doubtful; see the notes after them."], "notes_on_the_results": {"doubts": ["Past the top the new bond has formed, but the products are still joined. DFT didn't follow the rest of the way, so the barrier may be too low."]}, "run_times": ["a search for a fragment's layers with the learned potential PET-MAD (114 atoms): 2,377 s on 16 vCPUs (AMD EPYC).", "anneals by molecular dynamics, and relaxations with a learned potential, and not DFT (108 atoms): 143 s on one shared H100.", "relaxations with a learned potential, and not DFT (108 atoms): 1 s on one shared H100.", "rev-vdW-DF2 relaxation of a slab in our DFT code, 2 runs (108 atoms): 69 to 115 s each on 16 vCPUs (AMD EPYC, Intel Xeon).", "rev-vdW-DF2 single point on a slab in our DFT code, with a search for lower electronic states, 4 runs (108 to 115 atoms): 64 to 701 s each on 16 vCPUs (AMD EPYC, Intel Xeon).", "a search for a fragment's poses with the learned potential PET-MAD (114 atoms): 882 s on 16 vCPUs (AMD EPYC).", "a search for a step's saddles with the learned potential PET-MAD (115 atoms): 2,348 s on 16 vCPUs (AMD EPYC).", "rev-vdW-DF2 search for a saddle and its ends in our DFT code, with the learned potential PET-MAD choosing the steps (115 atoms): 2,413 s on 16 vCPUs (Intel Xeon).", "r²SCAN+rVV10 single point on a slab in our DFT code, with a search for lower electronic states, 2 runs (108 to 115 atoms): 146 to 294 s each on 16 vCPUs (AMD EPYC, Intel Xeon).", "optB88-vdW single point on a slab in our DFT code, with a search for lower electronic states, 2 runs (108 to 115 atoms): 63 to 74 s each on 16 vCPUs (AMD EPYC, Intel Xeon).", "RPBE single point on a slab in our DFT code, with a search for lower electronic states, 2 runs (108 to 115 atoms): 50 to 95 s each on 16 vCPUs (AMD EPYC, Intel Xeon).", "rev-vdW-DF2 force constants of an adsorbate by finite differences in our DFT code, 2 runs (115 atoms): 304 to 1,186 s each on 16 vCPUs (AMD EPYC, Intel Xeon)."]}